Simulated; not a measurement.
{"subject": "A step of wet etching: the Si–N bond of Si(OH)₃–NHBH₂, attacked in water by H₃PO₄, with 3 further water molecules", "context": "The cluster is a free molecule that stands for one site of SiBN, with no lattice to hold it. The etchant is met in hot phosphoric acid. Clusters and etchants are crossed systematically, so this needn't be a workable etch, and one step's rate isn't a film's etch rate.", "cluster_smiles": "B[NH:2][Si:1](O)(O)O", "etchant_smiles": "[OH:3]P(O)(O)=O", "numbered_atoms": "1 is the centre, 2 leaves it, and 3 or an atom like it attacks. Protons on N, O, S and halogens are free to move, so the names are of the starting forms.", "total_charge": 0, "method": {"search": "A learned potential (OrbMol-v2), with a correction for the solvent that we fitted to DFT, searched at random for the complexes, intermediates and saddles, with protons passing directly or by way of the other molecules. It kept only paths on which the named etchant breaks the named bond, though a water may bind the centre too, and which leave the cluster's other bonds whole. So an attack by another of the molecules, on another bond or on a capping group may be faster. Most of that search ran on a quicker network that we taught to copy the potential, which then refined the lowest. All structures are closed shells, so no path by way of radicals, or of the solid's own electrons and holes, was searched.", "structures_and_vibrations": "B3LYP-D4 in PySCF, in a C-PCM continuum of water with SMD's radii (but at least 2 Å for metals), then converged the lowest candidates, followed each saddle downhill to both its ends by relaxations in short steps, and gave the vibrations, by differences of its forces. Its basis is def2-SVP on H to F, and def2-TZVP on heavier atoms without the main groups' f functions, with diffuse functions on N, chalcogens and halogens. Every structure, vibration and energy here is from DFT or beyond. ", "energies": "Final energies are single points by PySCF, in the def2-TZVPD basis with density fitting, in SMD's continuum of water at 25 °C, with SMD18's radii for Br and I and at least 2 Å for each metal. Elements past Kr have def2's scalar-relativistic core potentials, and there is no other relativity, no spin–orbit coupling and no counterpoise correction. The second continuum is C-PCM, with 1.2 times the van der Waals radii (1.32 Å for H, and at least 2.4 Å for metals) and no surface tensions. The values in a vacuum are on the same structures. There most ions with two or more negative charges don't bind their last electrons, which only the basis holds in. CCSD(T) is a composite estimate of its basis limit in a vacuum, with ωB97M-V's solvation energy added: Hartree–Fock in quadruple zeta, MP2's correlation extrapolated from triple and quadruple zeta (both by PySCF), and Psi4's DLPNO-CCSD(T) less its local MP2 in triple zeta, with its normal cut-offs, but for a tight one on pairs and looser ones on triples. The bases are jun-cc-pV(n+d)Z for H, B to F and Al to Cl, cc-pwCVnZ for the d block, and aug-cc-pwCVnZ less its highest diffuse shell for the heavier p block, with core potentials from Cu on. The d block's outer cores and the heavier p block's d shells are correlated, and other cores are frozen. On 14 small reactions of ours, the local approximation was 0.014 eV (0.6% of their mean size) from canonical CCSD(T) on average, and at most 0.04 eV (3%), and bound every complex a little too weakly.", "charges_and_bond_orders": "Charges, Wiberg's bond orders (both in intrinsic atomic orbitals) and frontier levels are ωB97M-V's in SMD. Atoms are numbered by their lines in that point's own structure, and angles are in degrees.", "free_energies": "A free energy adds to each method's energy the zero-point and thermal terms of a rigid rotor and harmonic oscillator, with Grimme's free-rotor entropy for soft modes, at 1 mol/L. Each state is the lowest arrangement that was found for it, with no symmetry number or entropy of conformers, so values are for one bond. Changes of conformer and of hydrogen bonds, the moves of protons away from an intermediate's centre or within the reactants' and products' complexes, and a metal's uptake of water are all taken to be fast.", "barriers_and_rates": "The barrier is the largest rise in free energy along the path, from the separate reactants, their complex, or any intermediate that is reached before that rise's top. B3LYP-D4, with estimated thermal terms, judges which minima off the path are so reached. But where such a minimum seemed deep enough to raise the barrier, and its way in lay within about 30 kJ/mol of that top, ωB97M-V at 25 °C settles it for all methods. Every method's barrier is along the path that is lowest by ωB97M-V, which needn't be its own lowest. Rates are Eyring's, with no tunnelling or recrossing. The continuum is that of pure water at 25 °C at every temperature, which is a rough stand-in for a hot or concentrated bath, and its own entropy is counted in the energy. Bringing molecules together costs a gas's entropy here, so a barrier from the separate reactants probably grows too fast with temperature, by roughly 15 kJ/mol in 100 K, and these rates give no reliable activation energy."}, "known_errors": "These calculations missed their check against measurements, in every method. On 31 measured rates of molecules in water, ωB97M-V's barriers are 13 kJ/mol (17%) off on average, which is over a hundredfold in rate. It orders 49 of 53 clearly different pairs of molecules' rates rightly, but its differences are about as far off as the measured ones are large. Against 19 etch rates of Si, Ge and their compounds, each taken as one site's barrier, it's 27 kJ/mol (30%) off, and orders only 16 of 21 clear pairs rightly, so it doesn't predict selectivities. Its 22 activation energies are 30 kJ/mol (51%) too low on average. No molecule tested an oxidation, fluoride's attack on Si, or any bond of Si or Ge but Si–O, and nothing tested HfO₂, ZrO₂, a low-k film or any III–V compound but AlN. For Si–N bonds, ωB97M-V's barriers are 38 kJ/mol (40%) too low on average against six etch rates of silicon nitride, and they wrongly make it faster than silica in dilute HF. In our own tests, three new searches in place of the one, with an earlier and less thorough way of following them up, moved 102 barriers by 4 kJ/mol (6%) on average, 13 of them by over 10, and by at most 26. Converging and vibrating the structures again in a triple-zeta basis on every atom moved 21 smaller cases' barriers by 1.2 kJ/mol (1.4%) on average, and by at most 4. The forces leave out the grid's response. Adding it, on a finer grid, moved 34 structures' free energies by 0.3 kJ/mol on average (0.4% of a typical barrier), and by at most 3.", "separate_reactants": {"about": "The zero of every level is the cluster alone at 1 mol/L, and the etchant together with its waters at 1 mol/L, each in the continuum.", "cluster": {"centre": "Si3", "centre's_charge": 1.93, "centre's_neighbours": [{"atoms": "Si3–N2", "group": "NH(B), which leaves", "length_ang": 1.727, "bond_order": 0.69, "charge": -0.98, "hydrogen_bonds_accepted": 0}, {"atoms": "Si3–O4", "group": "OH", "length_ang": 1.638, "bond_order": 0.76, "charge": -0.91, "hydrogen_bonds_accepted": 0, "angle_from_the_leaving_atom": 103}, {"atoms": "Si3–O5", "group": "OH", "length_ang": 1.637, "bond_order": 0.75, "charge": -0.91, "hydrogen_bonds_accepted": 0, "angle_from_the_leaving_atom": 113}, {"atoms": "Si3–O6", "group": "OH", "length_ang": 1.637, "bond_order": 0.75, "charge": -0.91, "hydrogen_bonds_accepted": 0, "angle_from_the_leaving_atom": 114}], "highest_filled_eV": -10.914, "lowest_empty_eV": 0.656}, "etchant_with_its_waters": {"molecules": "H₃PO₄ + 3 H₂O", "highest_filled_eV": -11.023, "imaginary_modes_counted_as_real_per_cm": ["14i"]}}, "mechanism": "direct: no adduct of the new group was found to lie on the path", "lowest_path_found": [{"point": "the reactants' complex", "molecules": "BSiH₆NO₃ + H₃PO₄ + 3 H₂O", "free_energy_at_25_C_kJ_per_mol": {"ωB97M-V": 18.3, "PBE0-D3(BJ)": 10.5, "r²SCAN-D4": 8.7, "LC-ωPBE-D3(BJ)": 20.2, "ωB97M-V in C-PCM": 9.2}, "energy_without_thermal_terms_by_ωB97M-V_kJ_per_mol": -53.6, "centre": "Si3", "centre's_charge": 1.91, "centre's_neighbours": [{"atoms": "Si3–N2", "group": "NH(B), which leaves", "length_ang": 1.726, "bond_order": 0.71, "charge": -0.97, "hydrogen_bonds_accepted": 0}, {"atoms": "Si3–O4", "group": "OH", "length_ang": 1.633, "bond_order": 0.78, "charge": -0.93, "hydrogen_bonds_accepted": 0, "angle_from_the_leaving_atom": 106}, {"atoms": "Si3–O5", "group": "OH", "length_ang": 1.637, "bond_order": 0.77, "charge": -0.93, "hydrogen_bonds_accepted": 0, "angle_from_the_leaving_atom": 109}, {"atoms": "Si3–O6", "group": "OH", "length_ang": 1.649, "bond_order": 0.71, "charge": -0.89, "hydrogen_bonds_accepted": 1, "angle_from_the_leaving_atom": 112}]}, {"point": "saddle 1", "what": "Between the two ends of its descents, Si3–O11 forms and Si3–N2 breaks.", "unstable_mode_per_cm": "111i", "that_mode_mostly_changes": ["Si3–O11"], "free_energy_at_25_C_kJ_per_mol": {"ωB97M-V": 99.5, "PBE0-D3(BJ)": 101.9, "r²SCAN-D4": 96.5, "LC-ωPBE-D3(BJ)": 102.7, "ωB97M-V in C-PCM": 101.0}, "energy_without_thermal_terms_by_ωB97M-V_kJ_per_mol": 28.2, "centre": "Si3", "centre's_charge": 1.89, "centre's_neighbours": [{"atoms": "Si3–N2", "group": "NH₂(B), which leaves", "length_ang": 1.893, "bond_order": 0.46, "charge": -0.85, "hydrogen_bonds_accepted": 0}, {"atoms": "Si3–O4", "group": "OH", "length_ang": 1.635, "bond_order": 0.76, "charge": -0.88, "hydrogen_bonds_accepted": 0, "angle_from_the_leaving_atom": 93}, {"atoms": "Si3–O5", "group": "OH", "length_ang": 1.617, "bond_order": 0.79, "charge": -0.92, "hydrogen_bonds_accepted": 0, "angle_from_the_leaving_atom": 99}, {"atoms": "Si3–O6", "group": "OH", "length_ang": 1.624, "bond_order": 0.8, "charge": -0.9, "hydrogen_bonds_accepted": 1, "angle_from_the_leaving_atom": 96}, {"atoms": "Si3–O11", "group": "O(P)", "length_ang": 2.426, "bond_order": 0.18, "charge": -1.04, "hydrogen_bonds_accepted": 0, "angle_from_the_leaving_atom": 172}]}, {"point": "the products' complex", "molecules": "SiH₅PO₇ + BH₄N + 3 H₂O", "free_energy_at_25_C_kJ_per_mol": {"ωB97M-V": -27.8, "PBE0-D3(BJ)": -30.5, "r²SCAN-D4": -34.9, "LC-ωPBE-D3(BJ)": -26.8, "ωB97M-V in C-PCM": -28.4}, "energy_without_thermal_terms_by_ωB97M-V_kJ_per_mol": -91.8, "centre": "Si3", "centre's_charge": 1.96, "centre's_neighbours": [{"atoms": "Si3–N2", "group": "NH₂(B), which leaves", "length_ang": 3.657, "bond_order": 0, "charge": -0.77, "hydrogen_bonds_accepted": 0}, {"atoms": "Si3–O4", "group": "OH", "length_ang": 1.638, "bond_order": 0.73, "charge": -0.89, "hydrogen_bonds_accepted": 1}, {"atoms": "Si3–O5", "group": "OH", "length_ang": 1.611, "bond_order": 0.81, "charge": -0.94, "hydrogen_bonds_accepted": 0}, {"atoms": "Si3–O6", "group": "OH", "length_ang": 1.628, "bond_order": 0.77, "charge": -0.9, "hydrogen_bonds_accepted": 0}, {"atoms": "Si3–O11", "group": "O(P)", "length_ang": 1.653, "bond_order": 0.65, "charge": -0.98, "hydrogen_bonds_accepted": 0}]}], "barrier": {"at_25_C_kJ_per_mol": {"ωB97M-V": 99.5, "PBE0-D3(BJ)": 101.9, "r²SCAN-D4": 96.5, "LC-ωPBE-D3(BJ)": 102.7, "ωB97M-V in C-PCM": 101.0}, "range_over_the_methods_kJ_per_mol": 6.2, "that_range_as_percent_of_ωB97M-V's_barrier": 6, "by_ωB97M-V_it_runs": "from the separate reactants to saddle 1", "its_parts_by_ωB97M-V_kJ_per_mol": {"energy_in_a_vacuum": -46.2, "the_continuum": 74.3, "zero_point_energy": 13.7, "thermal_enthalpy": -2.8, "minus_T_times_entropy": 60.4}, "the_same_rise_by_the_structures'_B3LYP-D4_kJ_per_mol": 102.4}, "rates": [{"celsius": 25, "barrier_by_ωB97M-V_kJ_per_mol": 99.5, "log10_of_the_rate_per_second_with_1_mol_per_L_of_etchant": {"ωB97M-V": -4.6, "PBE0-D3(BJ)": -5.1, "r²SCAN-D4": -4.1, "LC-ωPBE-D3(BJ)": -5.2, "ωB97M-V in C-PCM": -4.9}, "log10_of_the_dilute_rate_constant_from_the_separate_reactants_by_ωB97M-V_L_per_mol_s": -4.6}, {"celsius": 80, "barrier_by_ωB97M-V_kJ_per_mol": 110.6, "log10_of_the_rate_per_second_with_1_mol_per_L_of_etchant": {"ωB97M-V": -3.5, "PBE0-D3(BJ)": -3.9, "r²SCAN-D4": -3.0, "LC-ωPBE-D3(BJ)": -4.0, "ωB97M-V in C-PCM": -3.7}}, {"celsius": 160, "barrier_by_ωB97M-V_kJ_per_mol": 126.7, "log10_of_the_rate_per_second_with_1_mol_per_L_of_etchant": {"ωB97M-V": -2.3, "PBE0-D3(BJ)": -2.6, "r²SCAN-D4": -2.0, "LC-ωPBE-D3(BJ)": -2.7, "ωB97M-V in C-PCM": -2.5}}], "another_path": {"mechanism": "associative: the centre takes a new group, and the bond breaks afterwards", "points": ["the reactants' complex", {"point": "saddle 2", "what": "Between the two ends of its descents, Si3–O11 forms.", "unstable_mode_per_cm": "134i", "that_mode_mostly_changes": ["Si3–O11"], "free_energy_at_25_C_kJ_per_mol": {"ωB97M-V": 53.5, "PBE0-D3(BJ)": 51.3, "r²SCAN-D4": 48.4, "LC-ωPBE-D3(BJ)": 55.2, "ωB97M-V in C-PCM": 45.7}, "energy_without_thermal_terms_by_ωB97M-V_kJ_per_mol": -14.8, "centre": "Si3", "centre's_charge": 1.87, "centre's_neighbours": [{"atoms": "Si3–N2", "group": "NH(B), which leaves", "length_ang": 1.738, "bond_order": 0.7, "charge": -0.96, "hydrogen_bonds_accepted": 0}, {"atoms": "Si3–O4", "group": "OH", "length_ang": 1.678, "bond_order": 0.69, "charge": -0.93, "hydrogen_bonds_accepted": 0, "angle_from_the_leaving_atom": 103}, {"atoms": "Si3–O5", "group": "OH", "length_ang": 1.684, "bond_order": 0.66, "charge": -0.84, "hydrogen_bonds_accepted": 2, "angle_from_the_leaving_atom": 115}, {"atoms": "Si3–O6", "group": "OH", "length_ang": 1.662, "bond_order": 0.71, "charge": -0.86, "hydrogen_bonds_accepted": 1, "angle_from_the_leaving_atom": 120}, {"atoms": "Si3–O11", "group": "O(P)", "length_ang": 2.235, "bond_order": 0.23, "charge": -1.01, "hydrogen_bonds_accepted": 0, "angle_from_the_leaving_atom": 80}]}, {"point": "intermediate 1", "what": "an adduct", "molecules": "BSiH₉PNO₇ + 3 H₂O", "free_energy_at_25_C_kJ_per_mol": {"ωB97M-V": 52.2, "PBE0-D3(BJ)": 46.4, "r²SCAN-D4": 43.4, "LC-ωPBE-D3(BJ)": 50.6, "ωB97M-V in C-PCM": 43.5}, "energy_without_thermal_terms_by_ωB97M-V_kJ_per_mol": -17.9, "centre": "Si3", "centre's_charge": 1.85, "centre's_neighbours": [{"atoms": "Si3–N2", "group": "NH(B), which leaves", "length_ang": 1.757, "bond_order": 0.68, "charge": -0.95, "hydrogen_bonds_accepted": 0}, {"atoms": "Si3–O4", "group": "OH", "length_ang": 1.713, "bond_order": 0.63, "charge": -0.94, "hydrogen_bonds_accepted": 0, "angle_from_the_leaving_atom": 98}, {"atoms": "Si3–O5", "group": "OH", "length_ang": 1.708, "bond_order": 0.63, "charge": -0.84, "hydrogen_bonds_accepted": 2, "angle_from_the_leaving_atom": 117}, {"atoms": "Si3–O6", "group": "OH", "length_ang": 1.681, "bond_order": 0.69, "charge": -0.86, "hydrogen_bonds_accepted": 1, "angle_from_the_leaving_atom": 122}, {"atoms": "Si3–O11", "group": "O(P)", "length_ang": 1.924, "bond_order": 0.39, "charge": -0.97, "hydrogen_bonds_accepted": 0, "angle_from_the_leaving_atom": 85}]}, {"point": "saddle 3", "what": "Between the two ends of its descents, Si3–N2 breaks, H24 moves from O12 to N2 and H25 moves from O13 to O12.", "unstable_mode_per_cm": "986i", "that_mode_mostly_changes": ["N2–H24", "O12–H24"], "free_energy_at_25_C_kJ_per_mol": {"ωB97M-V": 103.1, "PBE0-D3(BJ)": 97.8, "r²SCAN-D4": 91.2, "LC-ωPBE-D3(BJ)": 100.2, "ωB97M-V in C-PCM": 110.8}, "energy_without_thermal_terms_by_ωB97M-V_kJ_per_mol": 37.0, "centre": "Si3", "centre's_charge": 1.84, "centre's_neighbours": [{"atoms": "Si3–N2", "group": "NH(B), which leaves", "length_ang": 1.904, "bond_order": 0.49, "charge": -0.92, "hydrogen_bonds_accepted": 1}, {"atoms": "Si3–O4", "group": "OH", "length_ang": 1.657, "bond_order": 0.74, "charge": -0.93, "hydrogen_bonds_accepted": 0, "angle_from_the_leaving_atom": 89}, {"atoms": "Si3–O5", "group": "OH", "length_ang": 1.68, "bond_order": 0.68, "charge": -0.88, "hydrogen_bonds_accepted": 1, "angle_from_the_leaving_atom": 90}, {"atoms": "Si3–O6", "group": "OH", "length_ang": 1.687, "bond_order": 0.67, "charge": -0.87, "hydrogen_bonds_accepted": 1, "angle_from_the_leaving_atom": 93}, {"atoms": "Si3–O11", "group": "O(P)", "length_ang": 1.84, "bond_order": 0.47, "charge": -0.99, "hydrogen_bonds_accepted": 0, "angle_from_the_leaving_atom": 178}], "other_changing_bonds": [{"atoms": "N2–H24", "length_ang": 1.346, "bond_order": 0.35}, {"atoms": "O12–H24", "length_ang": 1.192, "bond_order": 0.45}, {"atoms": "O12–H25", "length_ang": 1.021, "bond_order": 0.66}]}, "the products' complex"], "barrier_at_25_C_kJ_per_mol": {"ωB97M-V": 103.1, "PBE0-D3(BJ)": 97.8, "r²SCAN-D4": 91.2, "LC-ωPBE-D3(BJ)": 100.2, "ωB97M-V in C-PCM": 110.8}}, "net_reaction": {"about": "That bond's reaction with the neutral reagent, between separate molecules in the continuum with no explicit water, each at 1 mol/L but for water, which is pure. Against eight measured equilibria, ωB97M-V's net reactions are 28 kJ/mol (109%) too favourable for the four in which HF replaces a borate's OH, and 6 (47%) off on average for the rest.", "smiles": "BN[Si](O)(O)O + O=P(O)(O)O >> BN + O=P(O)(O)O[Si](O)(O)O", "free_energy_at_25_C_kJ_per_mol": {"ωB97M-V": -50.0, "PBE0-D3(BJ)": -48.7, "r²SCAN-D4": -52.1, "LC-ωPBE-D3(BJ)": -50.1, "CCSD(T)": -50.2, "ωB97M-V in C-PCM": -55.8}, "energy_without_thermal_terms_by_ωB97M-V_kJ_per_mol": -56.9}, "other_saddles_or_held_points": {"about": "These are the structures' own B3LYP-D4 energies, with no thermal terms, above the reactants' complex. None is on the paths above.", "list": [{"between": ["the products' complex", "a side reaction's product"], "is_a_saddle": true, "energy_kJ_per_mol": 66.3, "changing_bonds_ang": ["N–Si 2.23"]}, {"between": ["the reactants' complex", "an adduct"], "is_a_saddle": true, "energy_kJ_per_mol": 79.5, "changing_bonds_ang": ["Si–O 2.14", "O–H 1.05", "O–H 1.47"]}, {"between": ["the reactants' complex", "a side reaction's product"], "is_a_saddle": true, "energy_kJ_per_mol": 91.5, "changing_bonds_ang": ["B–O 2.58", "Si–O 2.40"]}, {"between": ["intermediate 1", "an adduct"], "is_a_saddle": true, "energy_kJ_per_mol": 99.4, "changing_bonds_ang": ["N–H 1.27", "O–H 1.25"]}, {"between": ["an adduct", "a side reaction's product"], "is_a_saddle": true, "energy_kJ_per_mol": 105.7, "changing_bonds_ang": ["N–H 1.34", "O–H 1.20"]}]}, "starts_in_the_search": 7650, "series": ["Si(OH)₃ bound to N, in which what changes is the group that leaves", "Si(OH)₃–NHBH₂ with each etchant"], "structures_ang": {"the separate cluster": ["B -0.529 1.111 1.648", "N 0.400 0.400 0.871", "Si 0.089 -0.394 -0.631", "O 1.532 -1.084 -0.985", "O -1.148 -1.463 -0.547", "O -0.454 0.610 -1.805", "H -0.183 1.625 2.686", "H -1.674 1.200 1.268", "H 1.357 0.346 1.222", "H 1.635 -1.573 -1.815", "H -1.106 -2.162 0.122", "H 0.081 1.384 -2.036"], "the reactants' complex": ["B 1.246 -3.800 1.774", "N 1.074 -2.479 2.219", "Si 0.330 -1.179 1.362", "O 0.785 0.180 2.143", "O -1.292 -1.398 1.339", "O 0.801 -1.142 -0.219", "O -0.961 -0.845 -2.087", "P -1.877 0.400 -1.821", "O -3.118 0.202 -2.776", "O -1.243 1.667 -2.475", "O -2.212 0.554 -0.374", "O 2.593 0.600 -1.018", "O 0.737 2.643 -1.123", "O -0.673 2.251 1.136", "H 0.876 -4.106 0.664", "H 1.762 -4.619 2.498", "H 1.392 -2.264 3.165", "H 0.309 1.009 1.887", "H -1.782 -0.766 0.762", "H 1.553 -0.528 -0.484", "H -0.259 -1.011 -1.369", "H -3.697 -0.549 -2.554", "H -0.447 2.075 -1.983", "H 3.280 0.806 -0.366", "H 2.020 1.403 -1.056", "H 0.995 3.552 -1.344", "H 0.310 2.679 -0.228", "H -1.374 1.749 0.654", "H -1.128 2.916 1.675"], "saddle 1": ["B 0.805 -3.325 1.345", "N 1.042 -2.380 0.231", "Si -0.310 -1.057 0.160", "O -1.494 -2.111 0.560", "O 0.224 -0.093 1.343", "O -0.046 -0.617 -1.380", "O -1.657 1.321 -2.213", "P -2.441 1.468 -0.948", "O -2.032 2.907 -0.331", "O -3.987 1.609 -1.336", "O -2.250 0.398 0.092", "O 0.622 2.490 0.688", "O 3.345 -0.782 0.420", "O 2.271 1.188 -1.195", "H 0.996 -2.926 2.459", "H 0.434 -4.437 1.096", "H 1.081 -2.854 -0.678", "H -2.381 -1.720 0.633", "H 0.339 0.878 1.169", "H -0.623 0.082 -1.804", "H 1.788 1.770 -0.570", "H -2.512 3.146 0.481", "H -4.602 1.550 -0.584", "H -0.230 2.828 0.345", "H 0.910 3.123 1.363", "H 3.075 -0.028 -0.162", "H 1.940 -1.838 0.349", "H 4.117 -1.175 -0.015", "H 1.575 0.586 -1.519"], "the products' complex": ["B -1.168 2.532 -2.910", "N -1.241 1.184 -2.594", "Si 1.311 0.733 -0.013", "O 2.426 0.121 1.017", "O 0.648 2.093 0.539", "O 2.050 0.912 -1.452", "O -2.348 -0.286 0.078", "P -1.147 -1.051 0.483", "O -0.958 -1.022 2.042", "O -1.198 -2.530 -0.008", "O 0.189 -0.476 -0.129", "O 0.819 -3.892 0.811", "O -1.977 2.407 0.621", "O 1.449 -1.911 2.628", "H -0.579 2.882 -3.908", "H -1.696 3.347 -2.188", "H -1.720 0.817 -1.773", "H 3.222 0.629 1.237", "H -0.346 2.237 0.568", "H -0.824 0.455 -3.168", "H 1.185 -3.282 1.494", "H -0.081 -1.392 2.381", "H -0.395 -3.110 0.273", "H 1.582 1.388 -2.156", "H 1.514 -3.975 0.139", "H -2.258 1.482 0.427", "H -2.224 2.912 -0.170", "H 1.982 -1.207 2.193", "H 1.782 -1.997 3.535"], "saddle 2": ["B -3.359 0.620 -0.655", "N -2.117 0.370 -0.053", "Si -1.142 -1.069 -0.066", "O -2.141 -2.196 -0.806", "O 0.141 -1.050 -1.157", "O -0.893 -1.931 1.334", "O 2.316 -0.002 2.454", "P 1.714 0.501 1.107", "O 2.216 1.970 1.054", "O 2.411 -0.293 -0.071", "O 0.229 0.336 1.002", "O 1.709 3.196 -1.108", "O 0.326 1.403 -2.574", "O 1.106 -2.139 3.178", "H -3.857 1.716 -0.542", "H -3.930 -0.236 -1.288", "H -1.694 1.155 0.439", "H -2.693 -1.891 -1.540", "H 0.078 -1.741 -1.836", "H -1.424 -2.742 1.368", "H 1.893 -0.880 2.786", "H 2.025 2.480 0.170", "H 1.705 -0.703 -0.647", "H 2.520 3.399 -1.600", "H 1.205 2.550 -1.677", "H 0.270 0.552 -2.090", "H -0.595 1.688 -2.678", "H 1.610 -2.944 2.983", "H 0.371 -2.120 2.515"], "intermediate 1": ["B -3.281 0.656 -0.672", "N -2.046 0.408 -0.061", "Si -0.981 -0.988 -0.102", "O -2.006 -2.064 -0.953", "O 0.247 -0.984 -1.288", "O -0.840 -2.053 1.192", "O 2.252 -0.249 2.417", "P 1.717 0.330 1.084", "O 2.120 1.820 1.146", "O 2.468 -0.355 -0.118", "O 0.230 0.119 0.904", "O 1.712 3.176 -0.926", "O 0.445 1.503 -2.595", "O 1.024 -2.347 3.095", "H -3.815 1.731 -0.513", "H -3.823 -0.175 -1.363", "H -1.672 1.189 0.476", "H -2.572 -1.664 -1.629", "H 0.091 -1.627 -1.997", "H -1.390 -2.843 1.074", "H 1.785 -1.125 2.741", "H 1.967 2.388 0.275", "H 1.787 -0.715 -0.764", "H 2.546 3.427 -1.353", "H 1.245 2.576 -1.575", "H 0.366 0.628 -2.154", "H -0.469 1.787 -2.747", "H 0.614 -2.259 3.970", "H 0.277 -2.289 2.439"], "saddle 3": ["B -0.644 2.304 -2.121", "N 0.125 1.716 -1.066", "Si -0.436 0.269 0.037", "O 1.066 0.259 0.735", "O -0.762 -0.655 -1.328", "O -1.670 1.177 0.744", "O -2.221 -2.778 2.585", "P -1.750 -1.387 2.376", "O -0.808 -0.868 3.547", "O -2.968 -0.369 2.417", "O -0.999 -1.161 1.049", "O 2.191 0.842 -2.251", "O 1.039 -1.201 -3.305", "O 1.722 -1.409 2.933", "H -0.547 3.487 -2.348", "H -1.353 1.610 -2.804", "H 0.588 2.427 -0.492", "H 1.237 -0.387 1.449", "H -1.184 -1.498 -1.108", "H -1.748 2.109 0.499", "H 2.469 1.496 -2.917", "H 0.154 -1.105 3.418", "H -2.720 0.429 1.873", "H 1.208 1.259 -1.720", "H 1.873 0.013 -2.755", "H 1.456 -2.058 -3.127", "H 0.324 -1.107 -2.626", "H 1.928 -2.350 2.807", "H 2.429 -1.063 3.500"]}, "run_times": ["search by a learned potential (OrbMol-v2) plus a model of solvation (29 atoms): 782 s on 32 vCPUs (AMD EPYC).", "convergence of saddles, with the descents to their ends, by B3LYP-D4 in C-PCM water, in PySCF, 10 runs (29 atoms): 615 to 2,069 s each on 16 vCPUs (AMD EPYC, Intel Xeon).", "relaxation of the lowest candidates by B3LYP-D4 in C-PCM water, in PySCF, 3 runs (29 atoms): 432 to 820 s each on 16 vCPUs (AMD EPYC).", "vibrations by B3LYP-D4 in C-PCM water, in PySCF, 6 runs (29 atoms): 565 to 762 s each on 32 vCPUs (AMD EPYC, Intel Xeon).", "search by a learned potential (OrbMol-v2) plus a model of solvation, 3 runs (12 to 17 atoms): 90 to 428 s each on 16 vCPUs (AMD EPYC, Intel Xeon).", "relaxation of the lowest candidates by B3LYP-D4 in C-PCM water, in PySCF, 4 runs (6 to 17 atoms): 31 to 276 s each on 4 vCPUs (AMD EPYC).", "vibrations by B3LYP-D4 in C-PCM water, in PySCF, 3 runs (6 to 12 atoms): 16 to 208 s each on 4 vCPUs (AMD EPYC).", "vibrations by B3LYP-D4 in C-PCM water, in PySCF, 2 runs (14 to 17 atoms): 196 to 212 s each on 16 vCPUs (AMD EPYC).", "search by a learned potential (OrbMol-v2) plus a model of solvation, 2 runs (6 to 8 atoms): 15 to 161 s each on 4 vCPUs (AMD EPYC, Intel Xeon).", "relaxation of the lowest candidates by B3LYP-D4 in C-PCM water, in PySCF (14 atoms): 173 s on 8 vCPUs (Intel Xeon).", "def2-TZVPD single points in PySCF, in four functionals in SMD water, and in ωB97M-V also in C-PCM and a vacuum, 6 runs (29 atoms): 690 to 996 s each on 8 vCPUs (AMD EPYC, Intel Xeon).", "def2-TZVPD single points in PySCF, in four functionals in SMD water, and in ωB97M-V also in C-PCM and a vacuum, 5 runs (6 to 17 atoms): 36 to 249 s each on 4 vCPUs (AMD EPYC)."]}